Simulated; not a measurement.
{"formula": "NH4La(C2O4)(SO4)·H2O", "space_group": "P2_1/c", "property": "band gap under pressure", "method": {"name": "r²SCAN+rVV10, from cells of slightly less and more volume with the shape and atoms relaxed, at 0 K", "program": "dft", "known_error": "In our tests of r²SCAN on nine mostly stiff crystals without moments, the gap's dE/d ln V was on average 1.0 eV from the measured one and its dE/dP 7 meV per GPa, though a soft crystal's error per GPa can be many times that."}, "notes": ["The remaining notes are on the crystal's structure and ground state.", "The gap in r²SCAN+rVV10 is typically 20 to 30% too narrow, by our tests."], "caution": "Some of these results are doubtful; see the notes after them.", "structure": {"cell": {"a": 6.765, "b": 8.737, "c": 14.892, "beta": 112.23}, "sites": [["N", "4e", 0.0263, 0.1438, 0.2944], ["H", "4e", 0.0756, 0.6098, 0.2728], ["H", "4e", 0.0289, 0.0394, 0.9115], ["H", "4e", 0.0659, 0.6706, 0.1658], ["H", "4e", 0.1282, 0.0555, 0.3267], ["H", "4e", 0.1121, 0.236, 0.2862], ["H", "4e", 0.2592, 0.0348, 0.9107], ["La", "4e", 0.329, 0.2415, 0.5816], ["C", "4e", 0.3641, 0.5375, 0.7281], ["C", "4e", 0.4202, 0.045, 0.7846], ["S", "4e", 0.2581, 0.6677, 0.0246], ["O", "4e", 0.0581, 0.7422, 0.96], ["O", "4e", 0.167, 0.0912, 0.9367], ["O", "4e", 0.2208, 0.0404, 0.1659], ["O", "4e", 0.251, 0.5037, -0.0042], ["O", "4e", 0.2826, 0.1373, 0.7334], ["O", "4e", 0.2818, 0.6792, 0.1267], ["O", "4e", 0.348, 0.6048, 0.7992], ["O", "4e", 0.3976, 0.5459, 0.3459], ["O", "4e", 0.4408, 0.7443, 1.0118]], "relaxed_in": "r²SCAN+rVV10", "starting_structure": "a calculated one from the Materials Project"}, "values": {"gap_slope_with_pressure_meV_per_GPa": 15.2, "gap_slope_with_log_volume_eV": -0.64, "least_direct_gap_slope_with_log_volume_eV": -0.89, "hydrostatic_bulk_modulus_GPa": 42.3}, "ground_state": {"method": "r²SCAN+rVV10", "program": "dft", "energy_above_hull_meV_per_atom": 24, "band_gap_eV": 3.93, "magnetic_order": "none"}, "notes_on_the_results": {"notes": ["With 2% less and more volume (steps of 0.02 in ln V), and the shape and atoms relaxed, the pressure changes by +0.88 and −0.81 GPa, which is a bulk modulus of 42.3 GPa. Each 1% of volume changes a by 0.05%, b by 0.44% and c by 0.44%, and the angles too.", "The r²SCAN+rVV10 gap changes by +12 meV when squeezed and by −14 meV when stretched, so dE/d ln V is −0.64 eV and dE/dP is 15.2 meV per GPa.", "The least direct gap changes by +17 meV when squeezed and by −19 meV when stretched, so its dE/d ln V is −0.89 eV and its dE/dP is 21.1 meV per GPa.", "A slope of under 1 eV in the volume is within the method's error, so even its sign is unsure.", "The remaining notes are on the crystal's structure and ground state.", "Started from a learned potential's guess instead, DFT relaxes the crystal into another form, with space group P2_1/c and 9.94 Å³ per atom, which is 5 meV per atom lower, and which the energy above the hull doesn't count."]}, "run_times": {"this_property": ["r²SCAN+rVV10 relaxation in a fixed cell, 9 runs (80 atoms, 48 k-points): from 45 s (1 step) to 2.7 min (8 steps) on 16 vCPUs, summing to 16 min.", "r²SCAN+rVV10 single point with band energies, 3 runs (80 atoms, 12 k-points): from 32 s (bands at 37 k-points) to 58 s (bands at 38 k-points) on 16 vCPUs (Intel Xeon), summing to 2.1 min.", "Together these used 5.0 vCPU-hours."]}}